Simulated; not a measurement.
{"formula": "C9H17NO2", "space_group": "P-1", "property": "refractive index and optical absorption", "method": {"name": "r²SCAN+rVV10 by independent particles, moved to HSE06's gap, without excitons, local fields, phonons or spin–orbit coupling", "program": "dft", "known_error": "In our tests on three crystals of molecules or rare-gas atoms the refractive index was 6 to 9% too high, partly because their relaxed cells are denser than the measured ones."}, "notes": ["The onsets rest on HSE06's gap, which is too narrow in such crystals, and leave out excitons, which lower a real edge and so take back much of that error, or reverse it. In our two tests, that gap lay 0.3 and 0.4 eV above the measured edge of absorption.", "Coordinates of k are in the reciprocal axes of the conventional cell.", "The remaining notes are on the crystal's structure and ground state.", "In a crystal of molecules, the gap in r²SCAN+rVV10 was typically 35 to 45% narrower than by G₀W₀ in our tests."], "structure": {"cell": {"a": 6.587, "b": 7.08, "c": 10.818, "alpha": 79.96, "beta": 73.98, "gamma": 71.24}, "sites": [["C", "2i", 0.0279, 0.1439, 0.3033], ["C", "2i", 0.0909, 0.7419, 0.5762], ["C", "2i", 0.115, 0.9464, 0.7451], ["C", "2i", 0.1646, 0.5133, 0.6014], ["C", "2i", 0.2778, 0.4577, 0.8183], ["C", "2i", 0.3428, 0.8111, 0.7571], ["C", "2i", 0.3468, 0.4181, 0.6746], ["C", "2i", 0.356, 0.6217, 0.8503], ["C", "2i", 0.3718, 0.2668, 0.8974], ["H", "2i", -0.0198, 0.7788, 0.5109], ["H", "2i", 0.0238, 1.0072, 0.8374], ["H", "2i", 0.0196, 0.4633, 0.6539], ["H", "2i", 0.1006, 0.2419, 0.2263], ["H", "2i", 0.0657, 0.2351, 0.9895], ["H", "2i", 0.098, 0.498, 0.8506], ["H", "2i", 0.1399, 0.0766, 0.6779], ["H", "2i", 0.168, 0.0199, 0.3238], ["H", "2i", 0.2328, 0.7948, 0.522], ["H", "2i", 0.2198, 0.4498, 0.5082], ["H", "2i", 0.296, 0.0462, 0.0302], ["H", "2i", 0.309, 0.716, 0.0232], ["H", "2i", 0.3969, 0.256, 0.6688], ["H", "2i", 0.4265, 0.8988, 0.7885], ["H", "2i", 0.4449, 0.7674, 0.662], ["H", "2i", 0.4946, 0.4649, 0.6264], ["H", "2i", 0.4694, 0.4453, 0.148], ["O", "2i", 0.2302, 0.6632, 0.9788], ["O", "2i", 0.4234, 0.8027, 0.1159], ["N", "2i", 0.2327, 0.1759, 0.9772]], "relaxed_in": "r²SCAN+rVV10", "starting_structure": "a measured one from the Crystallography Open Database"}, "values": {"refractive_index_at_long_wavelengths": 1.58, "electronic_permittivity": 2.49, "refractive_index_at_589_nm": 1.59, "refractive_index_at_589_nm_by_polarisation": {"at 39° from b": 1.56, "at 50° from c": 1.59, "at 28° from a": 1.63}, "birefringence_at_long_wavelengths": 0.063, "birefringence_at_589_nm": 0.068, "abbe_number": 66, "onset_of_direct_absorption_at_1_per_μm_eV": 6.93, "onset_above_band_gap_eV": 0.27, "onset_of_direct_absorption_at_10_per_μm_eV": 7.3, "direct_absorption_at_589_nm_per_μm": 0, "efficiency_of_an_ideal_solar_cell_0.5_μm_thick_by_direct_absorption_percent": 0.0}, "ground_state": {"method": "r²SCAN+rVV10", "program": "dft", "energy_above_hull_meV_per_atom": 89, "magnetic_order": "none"}, "notes_on_the_results": {"notes": ["Every transition is moved up by 1.27 eV, which makes the least direct gap 6.73 eV, as in HSE06. The band gap in HSE06 is 6.66 eV, and without phonons nothing is absorbed between the two.", "The transition across r²SCAN+rVV10's least direct gap, at a point near k = (0.14, −0.3, 0.39), is weak: its Kane energy 2|p|²/m is 0.03 eV, as a mean over polarisations. The first transition at that point whose mean Kane energy is 1 eV or more lies 0.63 eV higher.", "Some polarisation reaches 1 per μm at 6.73 eV, and at 7.23 eV all of them do, a spread of 0.49 eV. The first polarisation lies at 27° from a and the last at 38° from b, 77° apart. In between, the strongest absorption falls back to 0.66 per μm, at 6.89 eV.", "Up to 14 eV, the mean ε₂, smoothed by 0.1 eV, has a peak of 1.8 at 7.4 eV.", "The remaining notes are on the crystal's structure and ground state.", "Its volume ends 8% smaller than in the measured structure from which it began. The calculation leaves out thermal and zero-point expansion."]}, "run_times": {"this_property": ["HSE06 single point with band energies (58 atoms, 12 k-points, bands at 7 k-points): 26 s on 16 vCPUs (AMD EPYC).", "r²SCAN+rVV10 single point with independent-particle optics (58 atoms, 48 k-points, 12-point k-mesh for the optics, 193 bands, k·p interpolation between the k-points): 31 s on 16 vCPUs (AMD EPYC).", "r²SCAN+rVV10 single point with independent-particle optics (58 atoms, 48 k-points, 1 k-point for the optics, 87 empty bands): 27 s on 16 vCPUs (Intel Xeon).", "Together these used 22 vCPU-minutes."]}}